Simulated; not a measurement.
{"formula": "Ca4Ru6O19", "space_group": "I23", "property": "Mössbauer parameters", "of": {"nucleus": "99Ru"}, "method": {"name": "r²SCAN", "program": "dft", "known_error": "In our tests its isomer shifts missed 11 measured ones by 0.06 mm/s on average, of a range of 1.9."}, "notes": ["The parameters are for atoms at rest. Velocities are for the γ ray of 89.4 keV. The coupling is eQVzz, for the excited level's tabulated quadrupole moment Q of +231 mb (Stone, IAEA, INDC(NDS)-0833, 2021).", "The hyperfine field rests on the calculated magnetic order, leaves out its orbital and dipolar parts, which can be as large, and isn't given as a value. In our tests on two oxides, with parallel spins, it was 0.9 and 2.9 times the measured one.", "The isomer shift is against Ru metal, from the density at the nucleus by a straight line that is fitted to the measured shifts of 11 sites. Four of those are complex ions, which we calculated in salts of our own choice. We haven't compared this nucleus's calculated couplings with measured ones.", "The gradients are those of the magnetic state, whose order, uneven filling of the orbitals or slight distortion can give a site a gradient or an asymmetry that the structure's symmetry forbids.", "The gradient at Ru depends on how its open d shell is filled, which spin–orbit coupling, left out here, can change. In our tests on four salts of Fe with nearly degenerate d orbitals, the splittings were mostly 1.6 to 3 times too large.", "The remaining notes are on the crystal's structure and ground state.", "r²SCAN can choose the wrong magnetic order, or give one to a crystal that really has none."], "caution": "The crystal's structure or ground state is in some doubt; see the notes after the results.", "structure": {"cell": {"a": 9.072}, "sites": [["Ca", "8c", 0.1437, 0.1437, 0.1437], ["Ru", "12e", 0.165, 0.5, 0], ["O", "2a", 0, 0, 0], ["O", "12d", 0.3622, 0, 0], ["O", "24f", 0.0095, 0.2846, 0.3288]], "relaxed_in": "r²SCAN", "starting_structure": "a calculated one from the Alexandria database"}, "values": {"sites": {"Ru": {"isomer_shift_mm_per_s": 0.07, "quadrupole_coupling_mm_per_s": -0.38, "Vzz_1e21_V_per_m2": -4.89, "asymmetry": 0.2, "Vzz_axis": "along ⟨100⟩", "contact_hyperfine_field_T": null}}}, "ground_state": {"method": "r²SCAN", "program": "dft", "energy_above_hull_meV_per_atom": 60, "magnetic_order": "antiferromagnetic"}, "notes_on_the_results": {"notes": ["At Ru the calculation gives a contact hyperfine field of size 46.1 T.", "By Löwdin's projections, Ru's d orbitals hold 5.97 electrons, and dxy + dx²−y² − (dxz + dyz)/2 − dz² is +0.09, with z along the axis of Vzz. These counts move charge from anions to cations, so they compare only between sites with like neighbours, and to about 0.03 electron. A positive imbalance makes Vzz more positive, but uneven p orbitals, which aren't counted, often outweigh it.", "The remaining notes are on the crystal's structure and ground state.", "In its magnetic order, a distortion shifts atoms by up to 0.02 Å, which is averaged out in the structure that is given.", "Without a U, the gap in r²SCAN of a compound with moments on an open d shell can be several times too narrow.", "The ground state leaves out spin–orbit coupling, which is strong on Ru, and can change or remove the moments, and with them the order and any gap."]}, "run_times": {"this_property": ["r²SCAN single point with electric field gradients (58 atoms, 54 k-points, spin-polarised): 69 s on 16 vCPUs (AMD EPYC).", "r²SCAN single point (58 atoms, 54 k-points, spin-polarised): 88 s on 16 vCPUs (AMD EPYC).", "Together these used 42 vCPU-minutes."]}}